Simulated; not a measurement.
{"formula": "LaAlIrO6", "space_group": "P-31c", "property": "Bader charges", "method": {"name": "r²SCAN, with Bader's analysis of the density", "program": "our DFT code", "known_error": "In our tests on over 100 crystals, our DFT code's and VASP's mean charges of an element differed by 0.01 e in the median, and by about 0.3 e at most, in perchlorates, where our DFT code's match a calculation with all the electrons."}, "notes": ["A Bader charge is not an oxidation state: in a salt it's usually smaller, and in an alloy it also counts how the atoms share the space.", "Our own script averages the atoms' charges, and gives any maximum of the density on a bond between two like atoms of a non-metal or metalloid to those atoms.", "The values leave out spin–orbit coupling.", "The remaining notes are on the crystal's structure and ground state.", "The magnetic orders were compared without spin–orbit coupling, which is strong on Ir, and can change which is lowest.", "r²SCAN can choose the wrong magnetic order, or give one to a crystal that really has none."], "caution": "The crystal's structure or ground state is in some doubt; see the notes after the results.", "structure": {"cell": {"a": 5.056, "c": 10.434}, "sites": [["La", "2b", 0, 0, 0], ["Al", "2c", "1/3", "2/3", 0.25], ["Ir", "2d", "2/3", "1/3", 0.25], ["O", "12i", 0.0035, 0.3739, 0.1488]], "relaxed_in": "r²SCAN", "starting_structure": "a calculated one from the Alexandria database"}, "values": {"mean_charges_e": {"La": 2.3, "Al": 2.59, "Ir": 2.29, "O": -1.2}, "mean_basin_volumes_Å3": {"La": 19.1, "Al": 3.2, "Ir": 10.6, "O": 13.8}}, "ground_state": {"method": "r²SCAN", "program": "our DFT code", "energy_above_hull_meV_per_atom": 16, "magnetic_order": "antiferromagnetic", "kind_of_order_is_decided_in_this_method": false}, "notes_on_the_results": {"notes": ["The remaining notes are on the crystal's structure and ground state.", "The magnetic order is undecided, since the states that were compared may fill their orbitals differently.", "Without a U, the gap in r²SCAN of a compound with moments on an open d shell can be several times too narrow."]}, "run_times": {"this_property": ["Our DFT code, r²SCAN single point with Bader charges (36 atoms, 90 k-points, spin-polarised): 45 s on 16 vCPUs (AMD EPYC)."]}}